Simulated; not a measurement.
{"formula": "CaSb2F8", "space_group": "C2/m", "property": "electronic permittivity and Born charges", "method": {"name": "HSE06 perturbation theory, with the ions held, on the structure from r²SCAN+rVV10", "program": "dft", "known_error": "In our tests of HSE06 on 19 crystals without moments, the electronic permittivity was typically 2% from the measured one, and at worst 35% too low."}, "notes": ["The indices and the reflectance, at normal incidence, hold well below the gap and above the vibrations, and the polarisability is by Clausius and Mossotti's relation. A single permittivity is a mean over directions, and the single index and the reflectance follow from the mean electronic permittivity. The principal indices are listed lowest first, and the birefringence is their spread.", "Tensors have x along a and y in the plane of a and b, and a Born tensor is that of the atom at its site's listed position, with a row for each direction of the field. An element's sites are numbered in the structure's order.", "The structure's stability wasn't tested in HSE06.", "The values leave out spin–orbit coupling.", "The remaining notes are on the crystal's structure and ground state.", "The gap of a halide in r²SCAN+rVV10 is typically 25 to 35% too narrow, by our tests."], "structure": {"cell": {"a": 9.615, "b": 7.192, "c": 5.158, "beta": 106.9}, "sites": [["Ca", "2a", 0, 0, 0], ["Sb", "4i", 0.3389, 0, 0.6805], ["F", "4i", 0.1377, 0, 0.7041], ["F", "4i", 0.3891, 0, 0.0806], ["F", "8j", 0.1554, 0.2121, 0.2395]], "relaxed_in": "r²SCAN+rVV10", "starting_structure": "a calculated one from the Alexandria database"}, "values": {"electronic_permittivity": 2.5, "refractive_index": 1.58, "principal_refractive_indices": [1.53, 1.605, 1.608], "birefringence": 0.078, "reflectance_below_the_gap": 0.051, "electronic_polarisability_Å3_per_formula_unit": 13.6, "electronic_permittivity_tensor": [[2.47, 0, 0.12], [0, 2.59, 0], [0.12, 0, 2.45]], "born_charges_e": [{"site": "Ca", "mean": 2.61, "tensor": [[2.72, 0, -0.05], [0, 2.72, 0], [0.28, 0, 2.38]]}, {"site": "Sb", "mean": 3.75, "tensor": [[3.26, 0, 0.45], [0, 4.46, 0], [0.34, 0, 3.51]]}, {"site": "F1", "mean": -1.17, "tensor": [[-2.19, 0, 0.4], [0, -0.61, 0], [0.14, 0, -0.71]]}, {"site": "F2", "mean": -1.21, "tensor": [[-1.04, 0, -0.44], [0, -0.53, 0], [-0.18, 0, -2.07]]}, {"site": "F3", "mean": -1.33, "tensor": [[-0.7, 0.1, -0.19], [0.06, -2.34, -0.36], [-0.22, -0.13, -0.96]]}]}, "ground_state": {"method": "r²SCAN+rVV10", "program": "dft", "energy_above_hull_meV_per_atom": 23, "magnetic_order": "none"}, "notes_on_the_results": {"notes": ["Light that passes straight through the layers has indices of 1.568 and 1.608, which differ by 0.040."]}, "run_times": {"this_property": ["HSE06 single point (11 atoms, 18 k-points): 9 s on 16 vCPUs (AMD EPYC).", "HSE06 DFPT permittivity and Born charges with their ground state (11 atoms, 18 k-points, further k-points of its own for the field's response): 35 s on 16 vCPUs (AMD EPYC).", "Together these used 12 vCPU-minutes."]}}